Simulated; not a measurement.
{"formula": "MgSO3", "space_group": "R-3", "property": "orbital make-up of the electronic states", "method": {"name": "r²SCAN, with Löwdin's projections of the states", "program": "our DFT code", "known_error": "In our tests on 61 crystals, our DFT code and VASP agreed within 0.05 eV on a centre and 1 point on a share nine times in ten, but another choice of orbitals often changes a share by 10 to 60% of itself, and typically moves a centre by 0.1 eV, or by 0.3 for an early metal's d and 0.7 for a metal's p."}, "notes": ["Our DFT code projects the states on free atoms' orbitals, made orthogonal by Löwdin's method, and our own script averages over energy, so counts and shares are approximate.", "A shell's centre is the mean energy of the middle 80% of its filled states, over all its element's atoms, and its marks are the means around their 10% and 90% points. Its count includes its share of the bonds, so a formally empty shell has one too.", "What a shell has below the lowest energy that is counted, as in the 2s bands of N, O and F, is left out, so its count can be short.", "Energies are from the valence-band top, and states are counted down to −12 eV. A shell may have gaps between its marks, so its centre is a mean and needn't be a level. Weight in a distant band can pull a mark far out, and the centre too.", "The shares of the highest filled and the lowest empty state are means over any states that are degenerate with them. Those within 0.3 eV can differ, since a flatter band nearby can outweigh that state.", "The rest of the states lies in shells that aren't named, such as most elements' outer s, or in no orbital, as between the atoms. Most metals' empty p shells aren't projected on, so their neighbours' counts and shares take in part of that weight.", "The remaining notes are on the crystal's structure and ground state.", "The gap in r²SCAN is typically 20 to 30% too narrow, by our tests."], "caution": "The crystal's structure or ground state is in some doubt; see the notes after the results.", "structure": {"cell": {"a": 12.589, "c": 7.743}, "sites": [["Mg", "18f", 0.0439, 0.2721, 0.0852], ["S", "18f", 0.0129, 0.1687, 0.6961], ["O", "18f", 0.0163, 0.7341, 0.3721], ["O", "18f", 0.0402, 0.8551, 0.1191], ["O", "18f", 0.0891, 0.8469, 0.7259]], "relaxed_in": "r²SCAN", "starting_structure": "a calculated one from the Materials Project"}, "values": {"filled_shells": {"S 3p": {"electrons_per_atom": 2.1, "centre_eV": -5.36, "lower_mark_eV": -7.5, "upper_mark_eV": -0.5}, "O 2p": {"electrons_per_atom": 5.1, "centre_eV": -3.81, "lower_mark_eV": -7.8, "upper_mark_eV": -1.2}}, "shares_within_0.3_eV_of_the_valence_band_top_percent": {"O 2p": 61, "S 3p": 20, "the rest": 19}, "shares_within_0.3_eV_of_the_conduction_band_bottom_percent": {"S 3p": 51, "O 2p": 22, "the rest": 27}, "shares_of_the_highest_filled_state_percent": {"O 2p": 60, "S 3p": 20, "the rest": 19}, "shares_of_the_lowest_empty_state_percent": {"S 3p": 52, "O 2p": 21, "the rest": 26}}, "ground_state": {"method": "r²SCAN", "program": "our DFT code", "energy_above_hull_meV_per_atom": 76, "magnetic_order": "none"}, "notes_on_the_results": {"notes": ["The remaining notes are on the crystal's structure and ground state.", "Learned potentials relaxed some other structures of this formula and put them higher, and DFT didn't calculate them, so one may still be lower."]}, "run_times": {"this_property": ["Our DFT code, r²SCAN single point with density of states (30 atoms, 4×4×4 k-mesh, 9×9×9 k-mesh for the density of states): 41 s on 16 vCPUs (AMD EPYC)."]}}